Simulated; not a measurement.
{"formula": "Y2TaB6", "space_group": "P6/mmm", "property": "relaxed structure and formation energy", "method": {"name": "r²SCAN", "program": "dft", "known_error": "On alloys and other crystals with few anions or none in our tests, it missed measured formation enthalpies by 0.05 eV per atom and volumes by 1.5% on average. Its competing phases and elements may have used any of our builds. Put on one zero, their energies agreed within 0.13 meV per atom in nine of ten, but about one magnetic run in fifty ended in another state."}, "notes": ["A learned potential took the relaxation's first steps, and DFT finished it. No distortion of lower symmetry was looked for, except any that an order of spins or orbitals brings, so the crystal may be unstable against one.", "The values with spin–orbit coupling rest on a further run, with no atom moved. All the others leave it out.", "The hull is built from a list of measured and predicted phases of these elements, in the same method. Most of those were relaxed by a learned potential and then loosely by DFT, which in a few left the potential's cell as it was.", "In our tests the cohesive energies of 22 transition metals missed by 0.4 eV per atom on average, and a compound carries its elements' errors in proportion.", "The states at the Fermi level are averaged over about 0.1 eV.", "The formation energy is relative to hcp Y (ferromagnetic in r²SCAN, unlike the real metal; the moments lower that metal by about 40 meV per Y atom), bcc Ta and α-rhombohedral B.", "Our list of phases has no other structure of this formula, so none was compared."], "values": {"formation_energy_eV_per_atom": -0.711, "energy_above_hull_meV_per_atom": 24, "cohesive_energy_eV_per_atom": 6.64, "band_gap_eV": 0.0, "states_at_fermi_level_per_eV_per_atom": 0.2, "unenhanced_sommerfeld_coefficient_mJ_per_K2_per_mol_of_atoms": 0.47, "density_g_per_cm3": 7.17, "volume_Å3_per_atom": 10.9, "magnetic_order": "none", "formation_energy_with_spin_orbit_eV_per_atom": -0.708, "band_gap_with_spin_orbit_eV": 0.0, "states_at_fermi_level_with_spin_orbit_per_eV_per_atom": 0.2, "dimensions_of_bonding": 3, "is_polar": false, "nearest_neighbours_Å": {"B–B": 1.78, "Ta–B": 2.54, "Y–B": 2.63}, "neighbours": {"Y": "12 B at 2.63 Å, 5 Y (3 at 3.22 and 2 at 3.63 Å) and 3 Ta at 3.22 Å", "Ta": "12 B at 2.54 Å, 6 Y at 3.22 Å and 2 Ta at 3.63 Å", "B": "3 B (2 at 1.78 and 1 at 2.03 Å, the nearest two 120° apart), 2 Ta at 2.54 Å and 4 Y at 2.63 Å"}, "lowest_mixture_of_other_formulas": [{"formula": "YTaB4", "space_group": "P6/mmm", "share_of_atoms": 0.667, "formation_energy_eV_per_atom": -0.789, "structure_is_from": "OQMD"}, {"formula": "YB2", "space_group": "P6/mmm", "share_of_atoms": 0.333, "formation_energy_eV_per_atom": -0.629, "structure_is_from": "the Materials Project"}], "energy_above_that_mixture_meV_per_atom": 24}, "structure": {"cell": {"a": 5.583, "c": 3.635}, "sites": [["Y", "2c", "1/3", "2/3", 0], ["Ta", "1a", 0, 0, 0], ["B", "6k", 0.3183, 0, 0.5]], "relaxed_in": "r²SCAN", "before_relaxation": {"source": "a guess, made by putting other elements into a known structure and scaling its cell", "space_group": "P6/mmm", "cell": {"a": 5.611, "c": 3.562}, "sites": [["Y", "2c", "1/3", "2/3", 0], ["Ta", "1a", 0, 0, 0], ["B", "6k", 0.3308, 0, 0.5]]}}, "notes_on_the_results": {"notes": ["No lower state came from starting with parallel spins."]}, "run_times": {"relaxation_and_ground_state": ["The learned potential PET-MAD, first guess at the structure, which DFT may not use (9 atoms): 8 s on 4 vCPUs (AMD EPYC).", "r²SCAN single point, 5 runs (9 atoms): from 7 s (490 k-points, light settings) to 10 s (1,134 k-points) on 4 vCPUs (AMD EPYC), summing to 43 s.", "r²SCAN relaxation (9 atoms, 490 k-points, 6 steps): 12 s on 4 vCPUs (AMD EPYC).", "r²SCAN single point with band energies (9 atoms, 539 k-points, bands at 190 k-points): 10 s on 4 vCPUs (AMD EPYC).", "r²SCAN single point with density of states (9 atoms, 216 k-points, 1,728-point k-mesh for the density of states): 10 s on 4 vCPUs (AMD EPYC).", "r²SCAN+SOC single point with density of states (9 atoms, 216 k-points, 1,728-point k-mesh for the density of states): 6 s on 16 vCPUs (AMD EPYC).", "Together these used 7.1 vCPU-minutes."]}}